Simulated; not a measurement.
{"step": "Si(CH3)2(OC(CH3)(CHC(CH3)(O)))* → acac* + Si(CH3)2*", "abbreviations": {"acac": "acetylacetonate, C5H7O2"}, "face": "Mo(110)", "about": "Part of a network of reactions for the thermal atomic layer deposition of Mo on itself. The slab was cut from the crystal at rev-vdW-DF2's lattice (a = 3.149 Å), and is 6.7 Å thick, with its lowest 50% of atoms held. In rev-vdW-DF2's tests of this slab with Cl, CO and an adatom, a finer k-mesh than the energies' moved an energy of adsorption by up to 0.03 eV (1.5%), a wider cell (where the site was the same) by 0.02 eV (0.8%), and more held layers by 0.02 eV (0.9%), where the percentages are of those energies' mean size. ", "method": "Plane-wave PAW DFT in our DFT code. rev-vdW-DF2 made the structures and vibrations, from starts that learned potentials proposed, and r²SCAN+rVV10, optB88-vdW and RPBE are single points on those structures. optB88-vdW is close kin to rev-vdW-DF2, so their agreement shows little, and RPBE has no dispersion, so it binds large fragments too weakly. A star marks what is adsorbed. Each fragment is alone in its cell on a clean face, where a film that grows is crowded and rough. Energies are electronic, with no zero-point energy unless they say so. The slab is Mo100, with its lowest 50 atoms held, in a cell of 1.75 nm² by 25 Å, with a dipole correction. Its k-mesh is 2×2 shifted for structures and 3×3 for energies, which are extrapolated from a Gaussian smearing of 0.2 eV. Each energy had a search for lower electronic states. rev-vdW-DF2's also tested for a magnet, and the other methods have spin only where it found one. Wavenumbers are with the slab held still, so by the reduced mass the stretch of a bond to one of its atoms is too low, by up to about half where that atom is much the lighter. Reactants and products are each at their lowest found, and apart, from runs that aren't among those timed here. Atoms count as bonded within 1.22 times the sum of their covalent radii plus 0.1 Å, and hollows of different stacking aren't told apart.", "search": "The learned potential PET-MAD began 18 scans and 40 guesses with the bonds half made, and refined the lowest, which it also tried at 24 other places. Another learned potential climbed from 32 copies of the lowest tops. DFT tried 4 of the lowest paths, and a lower one may exist. Moves between sites and conformers are taken to be faster than the step. One calculator jumped between all these structures, which is the likely cause of any warning on its trajectory's energy.", "known_errors": ["Against 15 barriers of small molecules on Ru, Rh, Ir and NiAl, derived from measurements (three are those of functionals that match molecular beams, one of them RPBE), the mean absolute error was 0.41 eV (46% of the mean size) in rev-vdW-DF2, 0.50 (55%) in r²SCAN+rVV10, 0.35 (39%) in optB88-vdW and 0.16 (18%) in RPBE. On average rev-vdW-DF2 put the 7 from the gas 0.56 eV (77%) too low, the 5 splittings on the surface 0.29 eV (31%) too low and the 3 recombinations 0.28 eV (22%) too high. In rev-vdW-DF2, 29 differences between them of over 0.2 eV (0.87 on average) were 58% off, and 86% had the right sign. So rev-vdW-DF2 missed our pass mark (0.2 eV and 25%, with differences under 50% off and 85% right in sign). RPBE met it. Trends between faces are barely tested. No measured case had a halogen, a precursor or a large ligand, or was on Mo or a silicide.", "A random 162 steps were searched again on PET-MAD alone, about three times as hard and from another seed. In rev-vdW-DF2 its top was over 0.1 eV lower (about 14% of a typical barrier) in 24, and that much higher in 11. Only 10 of the lower ones were converged saddles that lead to the products, and those were at most 0.5 eV lower.", "As a test of the program alone, VASP made r²SCAN+rVV10 single points on the same structures for 1099 steps of smaller fragments without spin. Its barriers differed from our DFT code's by a mean 0.004 eV (0.6% of their mean size), and by at most 0.03."], "outcome": "The top is a saddle that was converged on DFT's forces, with a negative curvature along its mode. DFT relaxations from its two sides gave the structures before and after it. Those could stop at 0.05 eV/Å, so either may be a shelf and no true minimum.", "top_above_the_reactants_eV": {"rev-vdW-DF2": 0.1, "r²SCAN+rVV10": 0.15, "optB88-vdW": 0.1, "RPBE": 0.07, "range": "0.08 eV, 76% of their mean size (0.05 eV without RPBE)"}, "reaction_energy_eV": {"rev-vdW-DF2": -0.25, "r²SCAN+rVV10": -0.31, "optB88-vdW": -0.24, "RPBE": -0.49, "range": "0.25 eV, 78% of their mean size (0.07 eV without RPBE)", "signs": "agree"}, "rates": {"about": "By transition-state theory, at kT/h over the highest in free energy of the top and the two sides, with no tunnelling, diffusion or count of equivalent paths. Where two fragments meet, a constant is per site, and is to be multiplied by both coverages. The adsorbate's atoms vibrate harmonically on a rigid slab, with imaginary modes and those under 50 cm⁻¹ raised to that, which understates the entropy of what is loosely bound.", "°C": [200, 300, 400], "forward": {"rev-vdW-DF2_zero_point_change_to_the_top_eV": -0.02, "rev-vdW-DF2_prefactor_over_the_top_at_300_°C_per_s": "9.3e+12", "log10_rate_constant_per_s": {"rev-vdW-DF2": [12.1, 12.2, 12.4], "r²SCAN+rVV10": [11.6, 11.9, 12.0], "optB88-vdW": [12.1, 12.2, 12.4], "RPBE": [12.4, 12.5, 12.6], "range": [0.8, 0.6, 0.6], "range_without_RPBE": [0.5, 0.3, 0.4]}}, "backward": {"rev-vdW-DF2_zero_point_change_to_the_top_eV": 0.0, "rev-vdW-DF2_prefactor_over_the_top_at_300_°C_per_s": "8.6e+11", "log10_rate_constant_per_s": {"rev-vdW-DF2": [8.1, 8.8, 9.3], "r²SCAN+rVV10": [7.1, 7.9, 8.5], "optB88-vdW": [8.4, 9.0, 9.4], "RPBE": [5.9, 7.0, 7.7], "range": [2.5, 2.0, 1.7], "range_without_RPBE": [1.3, 1.1, 0.9]}}}, "in_rev-vdW-DF2": {"apart": {"Si(CH3)2(OC(CH3)(CHC(CH3)(O)))*": "C to 1 Mo (×2); O to 2 Mo (×2); C to 2 Mo; Si to 3 Mo", "acac*": "C to 1 Mo (×2); O to 2 Mo (×2); C to 2 Mo", "Si(CH3)2*": "Si to 4 Mo; C to 1 Mo"}, "along_the_path": {"before": {"eV_against_the_top_on_the_structures_mesh": -0.1, "parting_O14–Si15_Å": 1.87, "bonded": "C to 1 Mo (×2); O to 2 Mo (×2); C to 2 Mo; Si to 3 Mo"}, "top": {"eV_against_the_top_on_the_structures_mesh": 0.0, "parting_O14–Si15_Å": 2.37, "bonded": "C to 1 Mo (×2); O to 2 Mo (×2); C to 2 Mo; Si to 3 Mo"}, "after": {"eV_against_the_top_on_the_structures_mesh": -0.47, "parting_O14–Si15_Å": 4.18, "bonded": "C to 1 Mo (×3); O to 2 Mo (×2); C to 2 Mo; Si to 4 Mo"}}, "at_the_top": {"bonds_to_the_slab_Å": {"C5–Mo(s)": [2.23], "O6–Mo(s)": [2.11, 2.19], "C7–Mo(s)": [2.47, 2.58], "C9–Mo(s)": [2.23], "O14–Mo(s)": [2.13, 2.24], "Si15–Mo(s)": [2.48, 2.79, 2.86]}, "own_bonds_Å": {"C1–C5": 1.51, "C5–O6": 1.41, "C5–C7": 1.45, "C7–C9": 1.47, "C9–C10": 1.51, "C9–O14": 1.44, "Si15–C16": 1.89, "Si15–C20": 1.91}, "bader_charge_e": -1.67, "bader_charges_e": {"C1": 0.04, "C5": 0.3, "O6": -1.08, "C7": -0.22, "C9": 0.22, "C10": 0.03, "O14": -1.1, "Si15": 1.39, "C16": -0.7, "C20": -0.75}, "work_function_eV": {"clean": 4.84, "with_it": 4.15}, "d_band_centre_of_the_bonded_atoms_when_clean_eV": -0.2, "largest_move_of_a_slab_atom_Å": 0.15, "wavenumbers_cm-1": "83i 77 91 109 119 130 148 152 171 182 192 197 224 239 259 261 273 288 301 360 379 399 452 495 543 616 633 649 694 711 726 742 774 826 841 900 977 997 1011 1037 1109 1168 1212 1218 1263 1307 1344 1348 1369 1385 1396 1399 1402 1418 1425 1429 2643 2883 2895 2933 2936 2939 2970 3006 3009 3012 3022 3040 3047", "structure_Å": "C1 0.00 0.00 3.13; H2 -0.15 0.55 4.08; H3 -0.10 -1.08 3.33; H4 1.03 0.20 2.78; C5 -1.00 0.46 2.10; O6 -0.80 1.78 1.67; C7 -2.37 -0.04 2.18; H8 -2.43 -0.97 2.75; C9 -3.66 0.65 2.08; C10 -4.65 0.38 3.19; H11 -4.31 0.82 4.14; H12 -5.64 0.80 2.94; H13 -4.77 -0.70 3.33; O14 -3.56 2.05 1.74; Si15 -4.59 4.15 2.17; C16 -5.47 3.74 3.79; H17 -6.39 3.17 3.61; H18 -4.81 3.21 4.49; H19 -5.76 4.70 4.25; C20 -2.86 4.70 2.76; H21 -2.07 5.08 2.05; H22 -3.03 5.55 3.44; H23 -2.38 3.87 3.31; Mo(s) -1.15 -0.49 0.08; Mo(s) -2.08 2.32 0.09; Mo(s) 0.65 2.16 0.08; Mo(s) -3.86 -0.37 0.10; Mo(s) -4.81 2.26 0.03; Mo(s) -5.72 4.78 0.06; Mo(s) -2.94 4.86 0.03"}}, "notes": ["Whatever has over nine atoms other than H is in a wider cell than the rest. Each energy is taken against its own cell's clean slab."], "run_times": ["a search for a fragment's poses with the learned potential PET-MAD (123 atoms): 888 s on 16 vCPUs (AMD EPYC).", "a search for a step's saddles with the learned potential PET-MAD (123 atoms): 1,016 s on 16 vCPUs (Intel Xeon).", "rev-vdW-DF2 search for a saddle and its ends in our DFT code, with the learned potential PET-MAD choosing the steps, 2 runs (123 atoms): 943 to 2,115 s each on 16 vCPUs (AMD EPYC, Intel Xeon).", "rev-vdW-DF2 relaxation of a slab in our DFT code (100 atoms): 112 s on 16 vCPUs (AMD EPYC).", "rev-vdW-DF2 single point on a slab in our DFT code, with a search for lower electronic states, 2 runs (100 atoms): 64 to 610 s each on 16 vCPUs (AMD EPYC).", "r²SCAN+rVV10 single point on a slab in our DFT code, with a search for lower electronic states, 2 runs (100 to 123 atoms): 253 to 610 s each on 16 vCPUs (AMD EPYC, Intel Xeon).", "optB88-vdW single point on a slab in our DFT code, with a search for lower electronic states, 2 runs (100 to 123 atoms): 78 to 116 s each on 16 vCPUs (AMD EPYC, Intel Xeon).", "RPBE single point on a slab in our DFT code, with a search for lower electronic states, 2 runs (100 to 123 atoms): 63 to 181 s each on 16 vCPUs (AMD EPYC, Intel Xeon).", "searches for saddles and their ends with a learned potential, and not DFT (123 atoms): 11 s on one shared H100.", "a run of our DFT code that needed more memory (123 atoms): 1,146 s on 16 vCPUs (Intel Xeon).", "rev-vdW-DF2 single point on a slab in our DFT code, with a search for lower electronic states (123 atoms): 701 s on 32 vCPUs (Intel Xeon).", "rev-vdW-DF2 force constants of an adsorbate by finite differences in our DFT code, 4 runs (123 atoms): 1,190 to 5,716 s each on 16 vCPUs (AMD EPYC, Intel Xeon)."]}